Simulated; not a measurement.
{"formula": "Ca4NiO6", "space_group": "R-3c", "property": "effective masses", "method": {"name": "r²SCAN+U without spin–orbit coupling or phonons, as the bare bands' conductivity masses, averaged over each edge's carriers at 300 K", "program": "The DFT code and BoltzTraP2 26.3.1", "known_error": "We have no test on bands as narrow as its holes', whose masses depend strongly on the functional and the U, and whose real carriers often hop as small polarons."}, "notes": ["A carrier's mass is the harmonic mean over directions.", "The distance to the next band is the least at one k-point, among the states within 0.1 eV of the edge.", "Coordinates of k are in the reciprocal axes of the conventional cell.", "The remaining notes are on the crystal's structure and ground state.", "In a compound of low-spin Fe, Co or Ni without moments, the gap in r²SCAN+U can be too wide as well as too narrow."], "caution": "Some of these results are doubtful; see the notes after them.", "values": {"electron_mass_mₑ": 2.7, "electron_masses_by_direction_mₑ": {"in the ab plane": 2.5, "along c": 3.1}, "electron_density_of_states_mass_mₑ": 5.0, "effective_density_of_conduction_states_at_300_K_per_cm3": 2.8e+20, "conduction_bottom_at": "Γ", "distance_to_the_next_conduction_band_eV": 0.0, "hole_mass_mₑ": 8.2, "hole_masses_by_direction_mₑ": {"in the ab plane": 11, "along c": 5.7}, "hole_density_of_states_mass_mₑ": 12, "effective_density_of_valence_states_at_300_K_per_cm3": 1.1e+21, "valence_top_at": "zone-boundary point k = (0.5, 0.5, 0)", "distance_to_the_next_valence_band_eV": 0.0}, "structure": {"cell": {"a": 9.093, "c": 11.076}, "sites": [["Ca", "6a", 0, 0, 0.25], ["Ca", "18e", 0.3714, 0, 0.25], ["Ni", "6b", 0, 0, 0], ["O", "36f", 0.0296, 0.1847, 0.4005]], "relaxed_in": "r²SCAN+U (U = 2.4 eV on Ni)", "starting_structure": "a guess, made by putting other elements into another crystal's structure, and relaxing or resizing it with learned potentials"}, "ground_state": {"method": "r²SCAN+U", "program": "dft", "energy_above_hull_meV_per_atom": 4, "magnetic_order": "none"}, "notes_on_the_results": {"notes": ["Two bands meet at the conduction bottom.", "HSE06 puts the valence top at Γ, so the holes' masses may differ from these."]}, "run_times": {"this_property": ["r²SCAN+U single point with band energies, 5 runs (22 atoms, 128 k-points): from 11 s (bands at 35 k-points) to 39 s (bands at 320 k-points) on 16 vCPUs (AMD EPYC), summing to 2.5 min.", "BoltzTraP2, band interpolation and Boltzmann transport (22 atoms, 11 bands, 469 irreducible k-points): 8 s on 4 vCPUs (AMD EPYC).", "Together these used 40 vCPU-minutes."]}}